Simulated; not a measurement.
{"formula": "C10H17Cl5ORuS2", "space_group": "P-1", "property": "orbital make-up of the electronic states", "method": {"name": "r²SCAN+rVV10, with Löwdin's projections of the states", "program": "our DFT code", "known_error": "In our tests on 61 crystals, our DFT code and VASP agreed within 0.05 eV on a centre and 1 point on a share nine times in ten, but another choice of orbitals often changes a share by 10 to 60% of itself, and typically moves a centre by 0.1 eV, or by 0.3 for an early metal's d and 0.7 for a metal's p."}, "notes": ["Our DFT code projects the states on free atoms' orbitals, made orthogonal by Löwdin's method, and our own script averages over energy, so counts and shares are approximate.", "A shell's centre is the mean energy of the middle 80% of its filled states, over all its element's atoms, and its marks are the means around their 10% and 90% points. Its count includes its share of the bonds, so a formally empty shell has one too.", "Energies are from the valence-band top, and states are counted down to −12 eV. A shell may have gaps between its marks, so its centre is a mean and needn't be a level. Weight in a distant band can pull a mark far out, and the centre too.", "The shares of the highest filled and the lowest empty state are means over any states that are degenerate with them. Those within 0.3 eV can differ, since a flatter band nearby can outweigh that state.", "The rest of the states lies in shells that aren't named, such as most elements' outer s, or in no orbital, as between the atoms. Most metals' empty p shells aren't projected on, so their neighbours' counts and shares take in part of that weight.", "The remaining notes are on the crystal's structure and ground state.", "In a crystal of molecules, the gap in r²SCAN+rVV10 was typically 35 to 45% narrower than by G₀W₀ in our tests."], "caution": "Some of these results are doubtful; see the notes after them.", "structure": {"cell": {"a": 8.663, "b": 9.349, "c": 11.181, "alpha": 74.92, "beta": 84.83, "gamma": 72.86}, "sites": [["Ru", "2i", 0.0737, 0.0667, 0.1139], ["H", "2i", 0.0136, 0.2711, 0.7469], ["H", "2i", 0.0197, 0.3693, 0.8637], ["H", "2i", 0.0503, 0.1349, 0.3771], ["H", "2i", 0.1454, 0.9748, 0.4979], ["H", "2i", 0.1997, 0.451, 0.2646], ["H", "2i", 0.2062, 0.6791, 0.6944], ["H", "2i", 0.2432, 0.2426, 0.4294], ["H", "2i", 0.261, 0.5033, 0.0402], ["H", "2i", 0.2792, 0.6001, 0.2791], ["H", "2i", 0.3209, 0.7444, 0.9288], ["H", "2i", 0.3354, 0.2158, 0.2199], ["H", "2i", 0.372, 0.0591, 0.4963], ["H", "2i", 0.3873, 0.7671, 0.0674], ["H", "2i", 0.4406, 0.4891, 0.1138], ["H", "2i", 0.4745, 0.9576, 0.1826], ["H", "2i", 0.5052, 0.878, 0.3432], ["H", "2i", 0.484, 0.8532, 0.6939], ["C", "2i", 0.0546, 0.6783, 0.1802], ["C", "2i", 0.1642, 0.0512, 0.4096], ["C", "2i", 0.2177, 0.5626, 0.2168], ["C", "2i", 0.2461, 0.1079, 0.0203], ["C", "2i", 0.2717, 0.5983, 0.64], ["C", "2i", 0.2973, 0.1265, 0.4158], ["C", "2i", 0.3053, 0.722, 0.0291], ["C", "2i", 0.3145, 0.5557, 0.0965], ["C", "2i", 0.4001, 0.1268, 0.2974], ["C", "2i", 0.4266, 0.9687, 0.274], ["O", "2i", 0.355, 0.1417, 0.9655], ["S", "2i", 0.0997, 0.8359, 0.0593], ["S", "2i", 0.2281, 0.9346, 0.2951], ["Cl", "2i", 0.0108, 0.3219, 0.147], ["Cl", "2i", 0.1336, 0.5892, 0.5361], ["Cl", "2i", 0.1574, 0.9751, 0.7512], ["Cl", "2i", 0.345, 0.4159, 0.7442], ["Cl", "2i", 0.4326, 0.6647, 0.5593]], "relaxed_in": "r²SCAN+rVV10", "starting_structure": "a measured one from the Crystallography Open Database"}, "values": {"filled_shells": {"Ru 4d": {"electrons_per_atom": 7.0, "centre_eV": -2.24, "lower_mark_eV": -6.3, "upper_mark_eV": -0.1}, "H 1s": {"electrons_per_atom": 0.7, "centre_eV": -5.7, "lower_mark_eV": -10.1, "upper_mark_eV": -2.9}, "C 2p": {"electrons_per_atom": 2.9, "centre_eV": -5.4, "lower_mark_eV": -8.6, "upper_mark_eV": -3.1}, "O 2p": {"electrons_per_atom": 4.4, "centre_eV": -6.41, "lower_mark_eV": -9.3, "upper_mark_eV": -2.9}, "S 3p": {"electrons_per_atom": 3.7, "centre_eV": -4.19, "lower_mark_eV": -8.1, "upper_mark_eV": -1.4}, "Cl 3p": {"electrons_per_atom": 5.3, "centre_eV": -2.94, "lower_mark_eV": -6.4, "upper_mark_eV": -1.1}}, "shares_within_0.3_eV_of_the_valence_band_top_percent": {"Ru 4d": 63, "Cl 3p": 22, "S 3p": 6, "C 2p": 4, "H 1s": 1, "the rest": 4}, "shares_within_0.3_eV_of_the_conduction_band_bottom_percent": {"Ru 4d": 50, "S 3p": 21, "Cl 3p": 10, "H 1s": 3, "C 2p": 3, "the rest": 13}, "shares_of_the_highest_filled_state_percent": {"Ru 4d": 67, "Cl 3p": 19, "S 3p": 9, "C 2p": 3, "the rest": 2}, "shares_of_the_lowest_empty_state_percent": {"Ru 4d": 53, "S 3p": 15, "Cl 3p": 10, "C 2p": 4, "H 1s": 2, "the rest": 16}}, "ground_state": {"method": "r²SCAN+rVV10", "program": "our DFT code", "energy_above_hull_meV_per_atom": 115, "magnetic_order": "none"}, "notes_on_the_results": {"notes": ["What a shell has below the lowest energy that is counted, as in the 2s bands of N, O and F, is left out, so its count can be short. That limit may run through a band here, so the marks and centres of H 1s may depend on it."]}, "run_times": {"this_property": ["Our DFT code, r²SCAN+rVV10 single point with density of states (72 atoms, 3×3×3 k-mesh, 294-point k-mesh for the density of states): 6.3 min on 16 vCPUs (Intel Xeon)."]}}